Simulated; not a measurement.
{"series": "Monolayers of α-In₂Se₃'s type, with X–Ga–Se–Ga–Se from the bottom", "what_changes": "the element X", "about": "These values are gathered from the members' own records, and the series may have further members that aren't given here. A pair of members is compared in the methods that have both. The methods disagree on it if two put it in opposite orders, each by more than any stated margin, and it's otherwise too close to tell if one is within that margin. Signs are counted likewise. A percentage is null where the mean size is within the margin. Agreement between methods doesn't show that they're right.", "quantities": [{"quantity": "the size of the polarisation, in pC/m", "methods_and_checks": ["Plane-wave PAW DFT in VASP, for free-standing layers with static nuclei, each in its method's own structure. Any values in HSE06 or the RPA are instead single points on the r²SCAN+rVV10 structures. Each layer's type of structure is assumed, and it may never have been made in that form. The cell is hexagonal, with 5 atoms. In the polar form the planes are stacked as AbBcA from the bottom, so that the lower metal is fourfold and the upper one sixfold, and reversal swaps those. The polar shift is the middle anion's height over the metals' mean. A metal counts as sixfold if its second distance to that anion is under 1.38 times its first, unless both metals' are over 1.3 times and they have slid over 0.3 of the lattice constant from the stacking AbCaB. The barrier is the top of the path over the polar form, with that form's lattice held. Polarisations, energies and gaps weren't checked against measurements. r²SCAN+rVV10's polar displacements are 21% off those measured in bulk crystals."], "members": [{"member": "Ga₂SSe₂ (S–Ga–Se–Ga–Se from the bottom)", "note": "Its two polarities differ, and r²SCAN+rVV10's barrier back is 57 meV. In PBEsol and LDA its energies are single points with 18×18 k-points, which is finer than in most cases. Its own record lists a doubt.", "r²SCAN+rVV10": 10.27, "r²SCAN": 10.07, "PBEsol": 9.06, "LDA": 9.43, "HSE06": 10.75}, {"member": "Ga₂Se₃", "note": "Its own record lists a doubt.", "r²SCAN+rVV10": 11.38, "r²SCAN": 11.2, "PBEsol": 10.42, "LDA": 10.7, "HSE06": 11.77}], "agreement": {"margin": 0.1, "all methods": {"on_each_member's_sign": {"agree": 2, "disagree": 0}, "on_each_pair's_order": {"agree": 1, "disagree": 0}}, "r²SCAN against r²SCAN+rVV10": {"on_each_member's_sign": {"agree": 2, "disagree": 0}, "on_each_pair's_order": {"agree": 1, "disagree": 0}, "mean_difference": -0.19, "mean_absolute_difference_as_percent_of_the_mean_size": 1.8, "mean_absolute_difference_in_changes_between_members_as_percent_of_their_mean_size": 1.8}, "PBEsol against r²SCAN+rVV10": {"on_each_member's_sign": {"agree": 2, "disagree": 0}, "on_each_pair's_order": {"agree": 1, "disagree": 0}, "mean_difference": -1.08, "mean_absolute_difference_as_percent_of_the_mean_size": 10.0, "mean_absolute_difference_in_changes_between_members_as_percent_of_their_mean_size": 22.5}, "LDA against r²SCAN+rVV10": {"on_each_member's_sign": {"agree": 2, "disagree": 0}, "on_each_pair's_order": {"agree": 1, "disagree": 0}, "mean_difference": -0.76, "mean_absolute_difference_as_percent_of_the_mean_size": 7.0, "mean_absolute_difference_in_changes_between_members_as_percent_of_their_mean_size": 14.4}, "HSE06 against r²SCAN+rVV10": {"on_each_member's_sign": {"agree": 2, "disagree": 0}, "on_each_pair's_order": {"agree": 1, "disagree": 0}, "mean_difference": 0.435, "mean_absolute_difference_as_percent_of_the_mean_size": 4.0, "mean_absolute_difference_in_changes_between_members_as_percent_of_their_mean_size": 8.1}}}, {"quantity": "the barrier to uniform reversal with the lattice held, in meV per cell", "methods_and_checks": ["Plane-wave PAW DFT in VASP, for free-standing layers with static nuclei, each in its method's own structure. Any values in HSE06 or the RPA are instead single points on the r²SCAN+rVV10 structures. Each layer's type of structure is assumed, and it may never have been made in that form. The cell is hexagonal, with 5 atoms. In the polar form the planes are stacked as AbBcA from the bottom, so that the lower metal is fourfold and the upper one sixfold, and reversal swaps those. The polar shift is the middle anion's height over the metals' mean. A metal counts as sixfold if its second distance to that anion is under 1.38 times its first, unless both metals' are over 1.3 times and they have slid over 0.3 of the lattice constant from the stacking AbCaB. The barrier is the top of the path over the polar form, with that form's lattice held. Polarisations, energies and gaps weren't checked against measurements. r²SCAN+rVV10's polar displacements are 21% off those measured in bulk crystals."], "members": [{"member": "Ga₂SSe₂ (S–Ga–Se–Ga–Se from the bottom)", "note": "Its two polarities differ, and r²SCAN+rVV10's barrier back is 57 meV. In PBEsol and LDA its energies are single points with 18×18 k-points, which is finer than in most cases. Its own record lists a doubt.", "r²SCAN+rVV10": 88.3, "r²SCAN": 76.72, "PBEsol": 114.75, "LDA": 110.18, "HSE06": 76.75}, {"member": "Ga₂Se₃", "note": "Its own record lists a doubt.", "r²SCAN+rVV10": 42.11, "r²SCAN": 30.64, "PBEsol": 81.69, "LDA": 92.82, "HSE06": 27.68}], "agreement": {"margin": 0.5, "all methods": {"on_each_member's_sign": {"agree": 2, "disagree": 0}, "on_each_pair's_order": {"agree": 1, "disagree": 0}}, "r²SCAN against r²SCAN+rVV10": {"on_each_member's_sign": {"agree": 2, "disagree": 0}, "on_each_pair's_order": {"agree": 1, "disagree": 0}, "mean_difference": -11.5, "mean_absolute_difference_as_percent_of_the_mean_size": 17.7, "mean_absolute_difference_in_changes_between_members_as_percent_of_their_mean_size": 0.2}, "PBEsol against r²SCAN+rVV10": {"on_each_member's_sign": {"agree": 2, "disagree": 0}, "on_each_pair's_order": {"agree": 1, "disagree": 0}, "mean_difference": 33.0, "mean_absolute_difference_as_percent_of_the_mean_size": 50.6, "mean_absolute_difference_in_changes_between_members_as_percent_of_their_mean_size": 28.4}, "LDA against r²SCAN+rVV10": {"on_each_member's_sign": {"agree": 2, "disagree": 0}, "on_each_pair's_order": {"agree": 1, "disagree": 0}, "mean_difference": 36.3, "mean_absolute_difference_as_percent_of_the_mean_size": 55.7, "mean_absolute_difference_in_changes_between_members_as_percent_of_their_mean_size": 62.4}, "HSE06 against r²SCAN+rVV10": {"on_each_member's_sign": {"agree": 2, "disagree": 0}, "on_each_pair's_order": {"agree": 1, "disagree": 0}, "mean_difference": -13.0, "mean_absolute_difference_as_percent_of_the_mean_size": 19.9, "mean_absolute_difference_in_changes_between_members_as_percent_of_their_mean_size": 6.2}}}, {"quantity": "the energy with sixfold metals and the middle anion centred (AbCaB) over the polar form's, on that form's lattice, in meV per cell", "methods_and_checks": ["Plane-wave PAW DFT in VASP, for free-standing layers with static nuclei, each in its method's own structure. Any values in HSE06 or the RPA are instead single points on the r²SCAN+rVV10 structures. Each layer's type of structure is assumed, and it may never have been made in that form. The cell is hexagonal, with 5 atoms. In the polar form the planes are stacked as AbBcA from the bottom, so that the lower metal is fourfold and the upper one sixfold, and reversal swaps those. The polar shift is the middle anion's height over the metals' mean. A metal counts as sixfold if its second distance to that anion is under 1.38 times its first, unless both metals' are over 1.3 times and they have slid over 0.3 of the lattice constant from the stacking AbCaB. The barrier is the top of the path over the polar form, with that form's lattice held. Polarisations, energies and gaps weren't checked against measurements. r²SCAN+rVV10's polar displacements are 21% off those measured in bulk crystals."], "members": [{"member": "Ga₂SSe₂ (S–Ga–Se–Ga–Se from the bottom)", "note": "Its two polarities differ, and r²SCAN+rVV10's barrier back is 57 meV. In PBEsol and LDA its energies are single points with 18×18 k-points, which is finer than in most cases. Its own record lists a doubt.", "r²SCAN+rVV10": 401.47, "r²SCAN": 452.76, "PBEsol": 287.83, "LDA": 273.06, "HSE06": 451.21}, {"member": "Ga₂Se₃", "note": "Its own record lists a doubt.", "r²SCAN+rVV10": 463.84, "r²SCAN": 518.63, "PBEsol": 355.42, "LDA": 339.89, "HSE06": 515.83}], "agreement": {"margin": 0.5, "all methods": {"on_each_member's_sign": {"agree": 2, "disagree": 0}, "on_each_pair's_order": {"agree": 1, "disagree": 0}}, "r²SCAN against r²SCAN+rVV10": {"on_each_member's_sign": {"agree": 2, "disagree": 0}, "on_each_pair's_order": {"agree": 1, "disagree": 0}, "mean_difference": 53.0, "mean_absolute_difference_as_percent_of_the_mean_size": 12.3, "mean_absolute_difference_in_changes_between_members_as_percent_of_their_mean_size": 5.6}, "PBEsol against r²SCAN+rVV10": {"on_each_member's_sign": {"agree": 2, "disagree": 0}, "on_each_pair's_order": {"agree": 1, "disagree": 0}, "mean_difference": -111.0, "mean_absolute_difference_as_percent_of_the_mean_size": 25.7, "mean_absolute_difference_in_changes_between_members_as_percent_of_their_mean_size": 8.4}, "LDA against r²SCAN+rVV10": {"on_each_member's_sign": {"agree": 2, "disagree": 0}, "on_each_pair's_order": {"agree": 1, "disagree": 0}, "mean_difference": -126.0, "mean_absolute_difference_as_percent_of_the_mean_size": 29.2, "mean_absolute_difference_in_changes_between_members_as_percent_of_their_mean_size": 7.2}, "HSE06 against r²SCAN+rVV10": {"on_each_member's_sign": {"agree": 2, "disagree": 0}, "on_each_pair's_order": {"agree": 1, "disagree": 0}, "mean_difference": 50.9, "mean_absolute_difference_as_percent_of_the_mean_size": 11.8, "mean_absolute_difference_in_changes_between_members_as_percent_of_their_mean_size": 3.6}}}, {"quantity": "the polar shift, in Å", "methods_and_checks": ["Plane-wave PAW DFT in VASP, for free-standing layers with static nuclei, each in its method's own structure. Any values in HSE06 or the RPA are instead single points on the r²SCAN+rVV10 structures. Each layer's type of structure is assumed, and it may never have been made in that form. The cell is hexagonal, with 5 atoms. In the polar form the planes are stacked as AbBcA from the bottom, so that the lower metal is fourfold and the upper one sixfold, and reversal swaps those. The polar shift is the middle anion's height over the metals' mean. A metal counts as sixfold if its second distance to that anion is under 1.38 times its first, unless both metals' are over 1.3 times and they have slid over 0.3 of the lattice constant from the stacking AbCaB. The barrier is the top of the path over the polar form, with that form's lattice held. Polarisations, energies and gaps weren't checked against measurements. r²SCAN+rVV10's polar displacements are 21% off those measured in bulk crystals."], "members": [{"member": "Ga₂SSe₂ (S–Ga–Se–Ga–Se from the bottom)", "note": "Its two polarities differ, and r²SCAN+rVV10's barrier back is 57 meV. In PBEsol and LDA its energies are single points with 18×18 k-points, which is finer than in most cases. Its own record lists a doubt.", "r²SCAN+rVV10": 0.355, "r²SCAN": 0.356, "PBEsol": 0.37, "LDA": 0.368}, {"member": "Ga₂Se₃", "note": "Its own record lists a doubt.", "r²SCAN+rVV10": 0.361, "r²SCAN": 0.362, "PBEsol": 0.378, "LDA": 0.375}], "agreement": {"margin": 0.01, "all methods": {"on_each_member's_sign": {"agree": 2, "disagree": 0}, "on_each_pair's_order": {"agree": 0, "disagree": 0, "too_close_to_tell": 1}}, "r²SCAN against r²SCAN+rVV10": {"on_each_member's_sign": {"agree": 2, "disagree": 0}, "on_each_pair's_order": {"agree": 0, "disagree": 0, "too_close_to_tell": 1}, "mean_difference": 0.001, "mean_absolute_difference_as_percent_of_the_mean_size": 0.3, "mean_absolute_difference_in_changes_between_members_as_percent_of_their_mean_size": null}, "PBEsol against r²SCAN+rVV10": {"on_each_member's_sign": {"agree": 2, "disagree": 0}, "on_each_pair's_order": {"agree": 0, "disagree": 0, "too_close_to_tell": 1}, "mean_difference": 0.016, "mean_absolute_difference_as_percent_of_the_mean_size": 4.5, "mean_absolute_difference_in_changes_between_members_as_percent_of_their_mean_size": null}, "LDA against r²SCAN+rVV10": {"on_each_member's_sign": {"agree": 2, "disagree": 0}, "on_each_pair's_order": {"agree": 0, "disagree": 0, "too_close_to_tell": 1}, "mean_difference": 0.0135, "mean_absolute_difference_as_percent_of_the_mean_size": 3.8, "mean_absolute_difference_in_changes_between_members_as_percent_of_their_mean_size": null}}}, {"quantity": "the gap, in eV", "methods_and_checks": ["Plane-wave PAW DFT in VASP, for free-standing layers with static nuclei, each in its method's own structure. Any values in HSE06 or the RPA are instead single points on the r²SCAN+rVV10 structures. Each layer's type of structure is assumed, and it may never have been made in that form. The cell is hexagonal, with 5 atoms. In the polar form the planes are stacked as AbBcA from the bottom, so that the lower metal is fourfold and the upper one sixfold, and reversal swaps those. The polar shift is the middle anion's height over the metals' mean. A metal counts as sixfold if its second distance to that anion is under 1.38 times its first, unless both metals' are over 1.3 times and they have slid over 0.3 of the lattice constant from the stacking AbCaB. The barrier is the top of the path over the polar form, with that form's lattice held. Polarisations, energies and gaps weren't checked against measurements. r²SCAN+rVV10's polar displacements are 21% off those measured in bulk crystals."], "members": [{"member": "Ga₂SSe₂ (S–Ga–Se–Ga–Se from the bottom)", "note": "Its two polarities differ, and r²SCAN+rVV10's barrier back is 57 meV. In PBEsol and LDA its energies are single points with 18×18 k-points, which is finer than in most cases. Its own record lists a doubt.", "r²SCAN+rVV10": 1.116, "r²SCAN": 1.096, "PBEsol": 0.674, "PBEsol with spin–orbit coupling": 0.674, "LDA": 0.656, "HSE06": 1.534}, {"member": "Ga₂Se₃", "note": "Its own record lists a doubt.", "r²SCAN+rVV10": 1.467, "r²SCAN": 1.439, "PBEsol": 1.011, "PBEsol with spin–orbit coupling": 1.007, "LDA": 0.997, "HSE06": 1.862}], "agreement": {"margin": 0.02, "all methods": {"on_each_member's_sign": {"agree": 2, "disagree": 0}, "on_each_pair's_order": {"agree": 1, "disagree": 0}}, "r²SCAN against r²SCAN+rVV10": {"on_each_member's_sign": {"agree": 2, "disagree": 0}, "on_each_pair's_order": {"agree": 1, "disagree": 0}, "mean_difference": -0.024, "mean_absolute_difference_as_percent_of_the_mean_size": 1.9, "mean_absolute_difference_in_changes_between_members_as_percent_of_their_mean_size": 2.3}, "PBEsol against r²SCAN+rVV10": {"on_each_member's_sign": {"agree": 2, "disagree": 0}, "on_each_pair's_order": {"agree": 1, "disagree": 0}, "mean_difference": -0.449, "mean_absolute_difference_as_percent_of_the_mean_size": 34.8, "mean_absolute_difference_in_changes_between_members_as_percent_of_their_mean_size": 4.0}, "PBEsol with spin–orbit coupling against r²SCAN+rVV10": {"on_each_member's_sign": {"agree": 2, "disagree": 0}, "on_each_pair's_order": {"agree": 1, "disagree": 0}, "mean_difference": -0.451, "mean_absolute_difference_as_percent_of_the_mean_size": 34.9, "mean_absolute_difference_in_changes_between_members_as_percent_of_their_mean_size": 5.1}, "LDA against r²SCAN+rVV10": {"on_each_member's_sign": {"agree": 2, "disagree": 0}, "on_each_pair's_order": {"agree": 1, "disagree": 0}, "mean_difference": -0.465, "mean_absolute_difference_as_percent_of_the_mean_size": 36.0, "mean_absolute_difference_in_changes_between_members_as_percent_of_their_mean_size": 2.8}, "HSE06 against r²SCAN+rVV10": {"on_each_member's_sign": {"agree": 2, "disagree": 0}, "on_each_pair's_order": {"agree": 1, "disagree": 0}, "mean_difference": 0.406, "mean_absolute_difference_as_percent_of_the_mean_size": 31.5, "mean_absolute_difference_in_changes_between_members_as_percent_of_their_mean_size": 6.6}}}]}